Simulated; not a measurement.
{"formula": "Er3Co2Ge4", "space_group": "C2/m", "property": "electric field gradients and quadrupole couplings", "method": {"name": "r²SCAN", "program": "our DFT code", "known_error": "In our tests on 74 crystals, none a known magnet or with a U, 83 quadrupole couplings lay typically 10% from the measured ones, but small ones can be far off, and in four salts with nearly degenerate d orbitals Fe's Mössbauer splittings were mostly 1.6 to 3 times too large."}, "notes": ["The gradients are for atoms at rest. Vzz is the tensor's principal value of largest size. A coupling is the size of eQVzz/h, for the isotope's tabulated quadrupole moment Q (Stone, IAEA, INDC(NDS)-0833, 2021). A site's number counts its element's sites in the structure's order.", "The gradients are those of the magnetic state, whose order, uneven filling of the orbitals or slight distortion can give a site a gradient or an asymmetry that the structure's symmetry forbids. Where it makes a site's atoms differ, the largest is given. An NQR line leaves out the hyperfine field of that order, which would split it.", "In our tests on five metals of lanthanides with 4f in the core, each relaxed in both codes, our DFT code's and VASP's gradients at atoms other than the lanthanide and Pt differed by up to a quarter, and small ones and their asymmetries by more.", "Any hyperfine field from the 4f moments of Er is left out.", "The remaining notes are on the crystal's structure and ground state.", "Er is calculated as trivalent, with its 4f electrons held in the core, so their moment and levels are left out. Its PAW file is pslibrary's, regenerated with an added f projector that was set by agreement with VASP.", "r²SCAN puts the magnetic metals Cr, Fe and Co too low in energy beside many of their compounds, so one that has been made can seem unstable, most of all where that element is among its competing phases.", "r²SCAN can give a metal moments that are too large, or that the real one lacks, and can choose the wrong order."], "caution": "Some of these results are doubtful; see the notes after them.", "values": {"sites": {"Er1": {"Vzz_1e21_V_per_m2": null}, "Er2": {"Vzz_1e21_V_per_m2": null}, "Co": {"Vzz_1e21_V_per_m2": 4.72, "asymmetry": 0.94, "Vzz_axis": "at 84° to its shortest bond (to Ge)", "isotope": "59Co", "quadrupole_coupling_size_MHz": 47.9, "highest_NQR_line_MHz": 9.3}, "Ge1": {"Vzz_1e21_V_per_m2": 10.1, "asymmetry": 0.85, "isotope": "73Ge", "quadrupole_coupling_size_MHz": 47.9, "highest_NQR_line_MHz": 7.49}, "Ge2": {"Vzz_1e21_V_per_m2": -12.6, "asymmetry": 0.17, "isotope": "73Ge", "quadrupole_coupling_size_MHz": 59.8, "highest_NQR_line_MHz": 9.94}}}, "structure": {"cell": {"a": 10.48, "b": 4.131, "c": 7.957, "beta": 107.99}, "sites": [["Er", "2a", 0, 0, 0], ["Er", "4i", 0.3738, 0, 0.3088], ["Co", "4i", 0.3117, 0, 0.633], ["Ge", "4i", 0.0947, 0, 0.4], ["Ge", "4i", 0.291, 0, 0.9214]], "relaxed_in": "r²SCAN", "starting_structure": "a calculated one from the Materials Project"}, "ground_state": {"method": "r²SCAN", "program": "our DFT code", "energy_above_hull_meV_per_atom": 5, "magnetic_order_without_4f_moments": "antiferromagnetic"}, "notes_on_the_results": {"notes": ["In 10²¹ V/m², Vzz comes out as +1.53 (asymmetry 0.06) at Er1 and −4.67 (asymmetry 0.17) at Er2. That isn't given as a value, since the 4f electrons are frozen as a round shell, which leaves out their own gradient.", "By Löwdin's projections, Co's d orbitals hold 7.90 electrons, and dxy + dx²−y² − (dxz + dyz)/2 − dz² is +0.11, with z along the axis of Vzz. These counts move charge from anions to cations, so they compare only between sites with like neighbours, and to about 0.03 electron. A positive imbalance makes Vzz more positive, but uneven p orbitals, which aren't counted, often outweigh it.", "At Ge1 and Ge2, a coarser mesh of k-points may change the gradient by up to a quarter, or by 0.04 × 10²¹ V/m² where it is small.", "Where the asymmetry is near 1, Vzz's sign and axis say little."]}, "run_times": {"this_property": ["Our DFT code, r²SCAN single point with electric field gradients, 2 runs (18 atoms, spin-polarised): 3.5 min (315 k-points) and 5.6 min (672 k-points) on 16 vCPUs (AMD EPYC).", "Our DFT code, r²SCAN single point (18 atoms, 288 k-points, spin-polarised): 3.4 min on 16 vCPUs (AMD EPYC).", "Together these used 3.3 vCPU-hours."]}}